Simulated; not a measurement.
{"formula": "Hf2CoPdCu2Al2", "space_group": "P-4m2", "property": "altermagnetism and spin splitting", "method": {"name": "r²SCAN", "program": "dft", "known_error": "Its classing of a given order agreed with a second analysis for all 137 antiferromagnets in our tests, so it is as sure as the calculated order and structure."}, "notes": ["In the calculated order, spins are opposed in half of the Co–Co pairs at 4.37 Å and in all at 6.18 Å. The real crystal's pattern can be another.", "The values leave out spin–orbit coupling.", "The remaining notes are on the crystal's structure and ground state.", "r²SCAN puts the magnetic metals Cr, Fe and Co too low in energy beside many of their compounds, so one that has been made can seem unstable, most of all where that element is among its competing phases.", "r²SCAN can give a metal moments that are too large, or that the real one lacks, and can choose the wrong order."], "values": {"is_altermagnet": false, "largest_spin_moment_within_a_sphere_μB": 1.46}, "structure": {"cell": {"a": 4.369, "c": 6.253}, "sites": [["Hf", "2g", 0, 0.5, 0.2403], ["Co", "1a", 0, 0, 0], ["Pd", "1c", 0.5, 0.5, 0.5], ["Cu", "1b", 0.5, 0.5, 0], ["Cu", "1d", 0, 0, 0.5], ["Al", "2g", 0, 0.5, 0.7574]], "relaxed_in": "r²SCAN", "starting_structure": "a calculated one from the Open Quantum Materials Database"}, "ground_state": {"method": "r²SCAN", "program": "dft", "energy_above_hull_meV_per_atom": 32, "magnetic_order": "antiferromagnetic"}, "notes_on_the_results": {"notes": ["It isn't an altermagnet, since a translation takes one spin's atoms to the other's, which makes the two spins' bands the same at every k-point. None of the orders that were searched is one."]}}